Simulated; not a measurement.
{"series": "Core levels after adsorption of the carboxylic acids, RCOOH, on bare NiAl(110)", "what_changes": "the group R", "about": "These values are gathered from the members' own records, and the series may have further members that aren't given here. A pair of members is compared in the methods that have both. The methods disagree on it if two put it in opposite orders, each by more than any stated margin, and it's otherwise too close to tell if one is within that margin. Signs are counted likewise. A percentage is null where the mean size is within the margin. Agreement between methods doesn't show that they're right.", "quantities": [{"quantity": "O 1s binding energy from the Fermi level, in eV", "methods_and_checks": ["Plane-wave PAW DFT in VASP 6.6.1, as the difference of total energies with and without a core hole, corrected on a surface for the hole's periodic images. Each functional takes the same structure, which r²SCAN+rVV10 in our DFT code relaxed, mostly from a learned potential's proposal. Each element's binding energies are tied to one measured line, so the functionals' agreement on their size shows little, and it's their changes between members that test them. The runs have a frozen core, and on our test molecules r²SCAN's 2p shifts of Al, Si, P and S were on average 6 to 7% larger than all-electron PySCF's, by up to 0.6 eV, and some metals' were off by as large a share or more. A small shift whose initial- and final-state parts nearly cancel can be off by a larger one. A member with unlike atoms of an element gives the sort that its note names. Unless the quantity names an element, that atom can be of another element from one member to the next, as the one that binds comes first. Outside metals each face has its own zero, its vacuum level, so a change of binding energy between faces includes that of their potentials, and spectra wouldn't show it as it stands. Members can differ in their site and coverage, and their own records have the known errors."], "members": [{"member": "HCOOH", "note": "1s of O in HCOOH, bonded to C, and to Al of the surface; its sort is unchecked against measurements", "r²SCAN": 530.61, "RPBE": 530.64, "PBEsol": 530.8}, {"member": "AcOH", "note": "1s of O in AcOH, bonded to C, and to Al of the surface; its sort is unchecked against measurements", "r²SCAN": 532.77, "RPBE": 532.61, "PBEsol": 532.74}, {"member": "EtCOOH", "note": "1s of O in EtCOOH, bonded to C, and to Al of the surface; its sort is unchecked against measurements", "r²SCAN": 532.79, "RPBE": 532.62, "PBEsol": 532.76}, {"member": "CF3COOH", "note": "1s of O in CF3COOH, bonded to C, and to Al of the surface; its sort is unchecked against measurements", "r²SCAN": 530.79, "RPBE": 530.79, "PBEsol": 530.95}], "agreement": {"margin": 0.1, "all methods": {"on_each_member's_sign": {"agree": 4, "disagree": 0}, "on_each_pair's_order": {"agree": 5, "disagree": 0, "too_close_to_tell": 1}}, "RPBE against r²SCAN": {"on_each_member's_sign": {"agree": 4, "disagree": 0}, "on_each_pair's_order": {"agree": 5, "disagree": 0, "too_close_to_tell": 1}, "mean_difference": -0.075, "mean_absolute_difference_as_percent_of_the_mean_size": 0.0, "mean_absolute_difference_in_changes_between_members_as_percent_of_their_mean_size": 8.9}, "PBEsol against r²SCAN": {"on_each_member's_sign": {"agree": 4, "disagree": 0}, "on_each_pair's_order": {"agree": 5, "disagree": 0, "too_close_to_tell": 1}, "mean_difference": 0.0725, "mean_absolute_difference_as_percent_of_the_mean_size": 0.0, "mean_absolute_difference_in_changes_between_members_as_percent_of_their_mean_size": 10.0}}}, {"quantity": "shift of the named atom's line from the free molecule's, in eV", "methods_and_checks": ["Plane-wave PAW DFT in VASP 6.6.1, as the difference of total energies with and without a core hole, corrected on a surface for the hole's periodic images. Each functional takes the same structure, which r²SCAN+rVV10 in our DFT code relaxed, mostly from a learned potential's proposal. Each element's binding energies are tied to one measured line, so the functionals' agreement on their size shows little, and it's their changes between members that test them. The runs have a frozen core, and on our test molecules r²SCAN's 2p shifts of Al, Si, P and S were on average 6 to 7% larger than all-electron PySCF's, by up to 0.6 eV, and some metals' were off by as large a share or more. A small shift whose initial- and final-state parts nearly cancel can be off by a larger one. A member with unlike atoms of an element gives the sort that its note names. Unless the quantity names an element, that atom can be of another element from one member to the next, as the one that binds comes first. Outside metals each face has its own zero, its vacuum level, so a change of binding energy between faces includes that of their potentials, and spectra wouldn't show it as it stands. Members can differ in their site and coverage, and their own records have the known errors."], "members": [{"member": "HCOOH", "note": "1s of O in HCOOH, bonded to C, and to Al of the surface; counted from free HCOOH's O bonded to C; its sort is unchecked against measurements", "RPBE": -3.54, "PBEsol": -3.35}, {"member": "AcOH", "note": "1s of O in AcOH, bonded to C, and to Al of the surface; counted from free AcOH's O bonded to C; its sort is unchecked against measurements", "r²SCAN": -0.59, "RPBE": -0.87, "PBEsol": -0.71}, {"member": "EtCOOH", "note": "1s of O in EtCOOH, bonded to C, and to Al of the surface; counted from free EtCOOH's O bonded to C; its sort is unchecked against measurements", "r²SCAN": -0.45, "RPBE": -0.72, "PBEsol": -0.56}, {"member": "CF3COOH", "note": "1s of O in CF3COOH, bonded to C, and to Al of the surface; counted from free CF3COOH's O bonded to C; its sort is unchecked against measurements", "RPBE": -3.87, "PBEsol": -3.72}]}, {"quantity": "C 1s binding energy from the Fermi level, in eV", "methods_and_checks": ["Plane-wave PAW DFT in VASP 6.6.1, as the difference of total energies with and without a core hole, corrected on a surface for the hole's periodic images. Each functional takes the same structure, which r²SCAN+rVV10 in our DFT code relaxed, mostly from a learned potential's proposal. Each element's binding energies are tied to one measured line, so the functionals' agreement on their size shows little, and it's their changes between members that test them. The runs have a frozen core, and on our test molecules r²SCAN's 2p shifts of Al, Si, P and S were on average 6 to 7% larger than all-electron PySCF's, by up to 0.6 eV, and some metals' were off by as large a share or more. A small shift whose initial- and final-state parts nearly cancel can be off by a larger one. A member with unlike atoms of an element gives the sort that its note names. Unless the quantity names an element, that atom can be of another element from one member to the next, as the one that binds comes first. Outside metals each face has its own zero, its vacuum level, so a change of binding energy between faces includes that of their potentials, and spectra wouldn't show it as it stands. Members can differ in their site and coverage, and their own records have the known errors."], "members": [{"member": "HCOOH", "note": "1s of C in HCOOH, bonded to H and 2 O, and to Ni of the surface; its sort is unchecked against measurements", "r²SCAN": 286.13, "RPBE": 286.11, "PBEsol": 286.24}, {"member": "AcOH", "note": "1s of C in AcOH, bonded to 2 O and C; its sort is unchecked against measurements", "r²SCAN": 287.86, "RPBE": 287.6, "PBEsol": 287.75}, {"member": "EtCOOH", "note": "1s of C in EtCOOH, bonded to 2 O and C; its sort is unchecked against measurements", "r²SCAN": 287.79, "RPBE": 287.53, "PBEsol": 287.68}, {"member": "CF3COOH", "note": "1s of C in CF3COOH, bonded to 2 O and C, and to Ni of the surface; its sort is unchecked against measurements", "r²SCAN": 286.67, "RPBE": 286.61, "PBEsol": 286.77}], "agreement": {"margin": 0.1, "all methods": {"on_each_member's_sign": {"agree": 4, "disagree": 0}, "on_each_pair's_order": {"agree": 5, "disagree": 0, "too_close_to_tell": 1}}, "RPBE against r²SCAN": {"on_each_member's_sign": {"agree": 4, "disagree": 0}, "on_each_pair's_order": {"agree": 5, "disagree": 0, "too_close_to_tell": 1}, "mean_difference": -0.15, "mean_absolute_difference_as_percent_of_the_mean_size": 0.1, "mean_absolute_difference_in_changes_between_members_as_percent_of_their_mean_size": 14.6}, "PBEsol against r²SCAN": {"on_each_member's_sign": {"agree": 4, "disagree": 0}, "on_each_pair's_order": {"agree": 5, "disagree": 0, "too_close_to_tell": 1}, "mean_difference": -0.0025, "mean_absolute_difference_as_percent_of_the_mean_size": 0.0, "mean_absolute_difference_in_changes_between_members_as_percent_of_their_mean_size": 13.8}}}, {"quantity": "shift from the substrate's own line, of a surface atom that the species has changed, in eV", "methods_and_checks": ["Plane-wave PAW DFT in VASP 6.6.1, as the difference of total energies with and without a core hole, corrected on a surface for the hole's periodic images. Each functional takes the same structure, which r²SCAN+rVV10 in our DFT code relaxed, mostly from a learned potential's proposal. Each element's binding energies are tied to one measured line, so the functionals' agreement on their size shows little, and it's their changes between members that test them. The runs have a frozen core, and on our test molecules r²SCAN's 2p shifts of Al, Si, P and S were on average 6 to 7% larger than all-electron PySCF's, by up to 0.6 eV, and some metals' were off by as large a share or more. A small shift whose initial- and final-state parts nearly cancel can be off by a larger one. A member with unlike atoms of an element gives the sort that its note names. Unless the quantity names an element, that atom can be of another element from one member to the next, as the one that binds comes first. Outside metals each face has its own zero, its vacuum level, so a change of binding energy between faces includes that of their potentials, and spectra wouldn't show it as it stands. Members can differ in their site and coverage, and their own records have the known errors."], "members": [{"member": "HCOOH", "note": "2p3/2 of surface Ni bonded to 6 Al and 4 Ni, and to C of the species; its sort is unchecked against measurements", "r²SCAN": 0.25, "RPBE": 0.21, "PBEsol": 0.19}, {"member": "AcOH", "note": "2p3/2 of surface Al bonded to 6 Ni and 2 Al, and to O of the species; its sort is unchecked against measurements", "r²SCAN": 0.51, "RPBE": 0.49, "PBEsol": 0.49}, {"member": "EtCOOH", "note": "2p3/2 of surface Al bonded to 6 Ni and 2 Al, and to O of the species; its sort is unchecked against measurements", "r²SCAN": 0.5, "RPBE": 0.49, "PBEsol": 0.48}, {"member": "CF3COOH", "note": "2p3/2 of surface Ni bonded to 6 Al and 4 Ni, and to C of the species; its sort is unchecked against measurements", "r²SCAN": 0.23, "RPBE": 0.19, "PBEsol": 0.17}], "agreement": {"margin": 0.1, "all methods": {"on_each_member's_sign": {"agree": 4, "disagree": 0}, "on_each_pair's_order": {"agree": 4, "disagree": 0, "too_close_to_tell": 2}}, "RPBE against r²SCAN": {"on_each_member's_sign": {"agree": 4, "disagree": 0}, "on_each_pair's_order": {"agree": 4, "disagree": 0, "too_close_to_tell": 2}, "mean_difference": -0.0275, "mean_absolute_difference_as_percent_of_the_mean_size": 7.4, "mean_absolute_difference_in_changes_between_members_as_percent_of_their_mean_size": 10.1}, "PBEsol against r²SCAN": {"on_each_member's_sign": {"agree": 4, "disagree": 0}, "on_each_pair's_order": {"agree": 4, "disagree": 0, "too_close_to_tell": 2}, "mean_difference": -0.04, "mean_absolute_difference_as_percent_of_the_mean_size": 10.7, "mean_absolute_difference_in_changes_between_members_as_percent_of_their_mean_size": 14.7}}}]}